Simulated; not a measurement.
{"formula": "NdSb", "space_group": "P4/mmm", "property": "optical response and colour of a metal", "method": {"name": "r²SCAN+rVV10", "program": "our DFT code", "known_error": "In our tests on 21 metals, its reflectance near 633 nm missed the measured one by 4 percentage points in the median, but by 19 to 28 in copper, TiN and AuAl₂, and in an earlier test by 38 in VN."}, "notes": ["The spectrum is that of independent particles, without local fields or spin–orbit coupling. The free electrons' damping isn't calculated, but taken as 0.1 eV. The transitions between bands are smeared by 0.1 eV, and their lifetimes, which would smooth peaks and dips, are left out.", "A reflectance is a flat surface's at normal incidence, and the colour is that of its mirror reflection in daylight. They and ε are means over polarisations. The film is free-standing and has that mean ε, and the sunlight is AM1.5G. The sphere is far smaller than the wavelength, and a value for a range is a mean over photon energy. The dip is the lowest clear local minimum from 390 to 750 nm, and its place is only rough.", "The 4f electrons of Nd are held in the core, so every transition from or to them is missing.", "The lowest plasmon is taken as the first energy at which ε₁ rises through zero with an ε₂ under 2, or under 5 if that zero is sharp. The strongest peak of energy loss can lie far higher. Over 8 eV ε₁ often grazes zero, so the plasmon can be many eV wide, and another zero could have counted. Its energy hasn't been tested against measurement.", "The remaining notes are on the crystal's structure and ground state.", "Nd is calculated as trivalent, with its 4f electrons held in the core, so their moment and levels are left out. Its PAW file is pslibrary's, regenerated with an added f projector that was set by agreement with VASP.", "The ground state's values with spin–orbit coupling are our DFT code's without it, plus the changes that VASP finds in r²SCAN, since our DFT code can't add it with our PAW files that hold 4f electrons in the core."], "values": {"unscreened_plasma_energy_of_free_electrons_eV": 4.0, "least_unscreened_plasma_energy_over_polarisations_eV": 2.72, "polarisation_of_plasmon_and_onset": "along c", "lowest_plasmon_eV": 14.59, "interband_onset_eV": null, "reflectance_percent": {"450 nm": 50, "550 nm": 48, "633 nm": 48, "650 nm": 49}, "permittivity_at_633_nm": {"ε1": 6.9, "ε2": 16}, "dip_in_reflectance": {"wavelength_nm": 570, "reflectance_percent": 47}, "interband_ε2": {"0.5 eV": 38, "0.75 eV": 26, "1 eV": 22, "1.25 eV": 24, "1.5 eV": 16, "2 eV": 16, "3 eV": 15, "5 eV": 8.4}, "colour_CIELAB": {"L*": 75, "a*": 0, "b*": -2, "C*": 2}, "sunlight_absorbed_by_an_opaque_piece_percent": 48, "daylight_through_a_10_nm_film_percent": 25, "width_of_hyperbolic_range_eV": 0.12, "absorption_of_a_small_sphere_in_water_um2_per_um3": {"400 to 700 nm": 11, "700 to 1350 nm": 4.0}, "mean_interband_ε2_from_800_to_2500_nm": 24}, "structure": {"cell": {"a": 4.11, "c": 3.38}, "sites": [["Nd", "1a", 0, 0, 0], ["Sb", "1d", 0.5, 0.5, 0.5]], "relaxed_in": "r²SCAN+rVV10", "starting_structure": "a calculated one from the Materials Project"}, "ground_state": {"method": "r²SCAN+rVV10", "program": "our DFT code", "energy_above_hull_meV_per_atom": 327, "magnetic_order_without_4f_moments": "none"}, "notes_on_the_results": {"notes": ["The free electrons' plasma energy is 4.00 eV (2.7 across c and 5.8 along c). The plasmon is given for light polarised along c, where the crystal conducts best. That polarisation's ε₁ first rises through zero at 2.12 eV, but with an ε₂ of 19 that is too damped to count as a plasmon. The lowest zero that is sharp, or has little loss, is the plasmon at 14.59 eV.", "Up to 8 eV, the mean ε₂ of the transitions between bands has a local peak of 19 at 2.4 eV. For light polarised along c, the ε₂ of the transitions between bands is already over 1 at 0.3 eV, the lowest energy that is looked at, so no onset is given. A clear window, in which it stays under 1 just above the plasmon, is looked for only where the plasmon lies under 5 eV.", "At 633 nm, by axis, ε is 12 + 16i across c and −3.6 + 16i along c. Depending on the polarisation, it reflects 45% across c and 55% along c, a contrast of 10 points.", "The absorption of a small sphere of it in water has no strong, clear peak between 0.5 and 5 eV, but rises to 62 μm² per μm³ by 5 eV. The sphere's plasmon needs ε₁ near −3.5 and a small ε₂.", "From 1.41 eV to 1.53 eV the crystal is hyperbolic: ε₁ is negative for one polarisation and positive for another, and in both larger in size than ε₂. The loss matters least at 1.43 eV, where ε is 13 + 13i across c and −31 + 29i along c. Its lower end is set by the negative ε₁, and just beyond it ε is −32 + 32i along c. Its upper end is set by the positive ε₁, and just beyond it ε is 13 + 13i across c.", "The remaining notes are on the crystal's structure and ground state.", "The crystal lies 327 meV per atom above another structure of this formula, a measured one (COD 1537614) in space group Fm-3m."]}, "run_times": {"this_property": ["Our DFT code, r²SCAN+rVV10 single point with independent-particle optics (2 atoms, 1,008 k-points, 252-point k-mesh for the optics, 36 bands, k·p interpolation between the k-points): 12 s on 4 vCPUs (AMD EPYC)."]}}